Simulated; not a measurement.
{"formula": "WRh2Zn2", "space_group": "Cmmm", "property": "orbital make-up of the electronic states", "method": {"name": "r²SCAN, with Löwdin's projections of the states", "program": "our DFT code", "known_error": "In our tests on 61 crystals, our DFT code and VASP agreed within 0.05 eV on a centre and 1 point on a share nine times in ten, but another choice of orbitals often changes a share by 10 to 60% of itself, and typically moves a centre by 0.1 eV, or by 0.3 for an early metal's d and 0.7 for a metal's p."}, "notes": ["Our DFT code projects the states on free atoms' orbitals, made orthogonal by Löwdin's method, and our own script averages over energy, so counts and shares are approximate.", "A shell's centre is the mean energy of the middle 80% of its filled states, over all its element's atoms, and its marks are the means around their 10% and 90% points. Its count includes its share of the bonds, so a formally empty shell has one too.", "In our tests against measurement (in arXiv:1505.05245 and arXiv:2007.11150), r²SCAN put the d states of Zn and Cd 1.6 to 3.2 eV too high.", "Energies are from the Fermi level, and states are counted down to −12 eV, or −17 for W 5d and Zn 3d. A shell may have gaps between its marks, so its centre is a mean and needn't be a level. Weight in a distant band can pull a mark far out, and the centre too.", "Densities of states are of both spins, and are converged to about 5%, except beside narrow peaks and in dips. Those at the Fermi level are averaged over about 0.1 eV, so beside a steep edge they take in its tail.", "The rest of the states lies in shells that aren't named, such as most elements' outer s, or in no orbital, as between the atoms. Most metals' empty p shells aren't projected on, so their neighbours' counts and shares take in part of that weight.", "These states are calculated without spin–orbit coupling, which would split W 5d."], "values": {"filled_shells": {"W 5d": {"electrons_per_atom": 4.8, "centre_eV": -3.03, "lower_mark_eV": -5.4, "upper_mark_eV": -0.6}, "Rh 4d": {"electrons_per_atom": 8.4, "centre_eV": -2.92, "lower_mark_eV": -5.3, "upper_mark_eV": -1.0}, "Zn 3d": {"electrons_per_atom": 10.0, "centre_eV": -7.34, "lower_mark_eV": -7.8, "upper_mark_eV": -6.7}}, "states_at_the_fermi_level_per_eV_per_atom": 0.42, "mean_states_per_eV_per_atom_in_ranges_from_the_fermi_level": {"−1.5 to 0 eV": 0.76, "−0.3 to 0 eV": 0.46, "0 to 0.3 eV": 0.4, "0 to 1.5 eV": 0.45}, "shares_at_the_fermi_level_percent": {"Rh 4d": 39, "W 5d": 33, "Zn 3d": 1, "the rest": 27}, "states_at_the_fermi_level_per_eV_per_atom_of_its_element": {"W 5d": 0.69, "Rh 4d": 0.41, "Zn 3d": 0.007}}, "structure": {"cell": {"a": 2.79, "b": 18.692, "c": 2.806}, "sites": [["W", "2a", 0, 0, 0], ["Rh", "4j", 0, 0.4024, 0.5], ["Zn", "4i", 0, 0.1896, 0]], "relaxed_in": "r²SCAN", "starting_structure": "a calculated one from the Alexandria database"}, "ground_state": {"method": "r²SCAN", "program": "our DFT code", "energy_above_hull_meV_per_atom": 131, "magnetic_order": "none"}, "notes_on_the_results": {"notes": ["Within 1.5 eV of the Fermi level the density of states, per eV and atom and averaged over about 0.1 eV, is highest (1.21) at −1.40 eV. Within 1.5 eV of the Fermi level it is lowest (0.34) at +0.45 eV."]}, "run_times": {"this_property": ["Our DFT code, r²SCAN single point with density of states (5 atoms, 13×13×13 k-mesh, 13,248-point k-mesh for the density of states): 45 s on 16 vCPUs (Intel Xeon)."]}}